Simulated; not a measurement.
{"title": "Ag dissolved in WC", "series": ["Ag in conducting carbides, between the sites", "Ag in conducting carbides, on a metal's site", "Ag in conducting carbides, on a non-metal's site", "Guests in WC, between the sites", "Guests in WC, on the C site", "Guests in WC, on the W site"], "method": "Plane-wave PAW DFT in our DFT code, in a neutral periodic cell of the ideal crystal, of fixed size, at 0 K, with no zero-point energy or spin–orbit coupling. The learned potential PET-OMat-S 1.0 proposed starting structures, and gives none of the values. r²SCAN relaxed them with quicker settings: a 2×2×2 k-mesh, a smearing of 0.2 eV, coarser grids, larger cores for a host's late metals, and plane waves that fade out around 390 eV. r²SCAN's energies are single points at those structures, on a 6×6×6 mesh (interpolated from a coarser one) with that cutoff at 450 eV and a search for lower electronic and magnetic states, and are extrapolated from a smearing of 0.1 eV to none. PBEsol, RPBE and optB86b-vdW gave single points on the coarse mesh, with spin only where r²SCAN has moments and with those structures stretched to each one's own lattice, and take r²SCAN's correction for the mesh.", "definitions": "A solution energy is that of putting one guest atom in the crystal, and is positive where that costs energy. The guest comes from face-centred cubic Ag. A removed host atom goes to a reservoir at either of two limits. Each is where the host meets that pure element (body-centred cubic W; diamond) or, if that comes first, where the other element's vacancies cost nothing. Each method has its own limits, which are named as in r²SCAN. These are outer bounds, which ignore antisites, the host's other compounds and any that the guest would form. A relaxation volume is by how much the defect would swell the crystal at a fixed shape (which the bulk modulus also assumes), from the cell's pressure. The strain energy is roughly what that swelling would take off the solution energy, and hasn't been taken off. A route's highest saddle includes the making of any vacancy, and so is its activation energy in equilibrium, along its easiest direction. Routes and sites that aren't listed aren't compared, and may be lower.", "known_errors": "These solution energies haven't been checked against measurements. Interstitials' barriers in compounds haven't been checked against measurements. In compounds, activation energies were on average 51% off the measured ones, and 9 of 10 were too high. That misses our mark for the values. In tests, a final mesh 1.6 times as dense moved 9 solution energies by 0.03 eV on average (0.9% of their size, and 0.06 eV at most). Cells of twice the size moved 15 solution energies by 0.05 eV on average (1.4% of their size, and 0.19 eV at most). VASP in our DFT code's place moved 9 solution energies by 0.01 eV on average (0.3% of their size, and 0.03 eV at most).", "doubts": ["Some of these results are doubtful; see the notes after them."], "host": {"name": "WC", "structure": "WC type", "space_group": "P-6m2 (187)", "r²SCAN lattice constants, Å": [2.913, 2.913, 2.836], "r²SCAN bulk modulus, GPa": 404, "supercell": "128 sites, at least 11.34 Å from their images", "formation energy, eV per atom": {"r²SCAN": -0.23, "PBEsol": -0.25, "RPBE": -0.2, "optB86b-vdW": -0.25}, "r²SCAN mean Bader charges, e": {"W": 1.49, "C": -1.49}, "r²SCAN chemical potentials, in eV from the pure elements'": {"W-rich": {"W": 0.0, "C": -0.46}, "C-rich": {"W": -0.46, "C": 0.0}}}, "sites": {"on the W site": {"solution energy, eV": {"against pure W": {"r²SCAN": 5.84, "PBEsol": 5.68, "RPBE": 5.64, "optB86b-vdW": 5.67}, "W-rich": {"r²SCAN": 5.84, "PBEsol": 5.68, "RPBE": 5.64, "optB86b-vdW": 5.67}, "C-rich": {"r²SCAN": 5.38, "PBEsol": 5.18, "RPBE": 5.23, "optB86b-vdW": 5.18}}, "agreement": "r²SCAN, PBEsol, RPBE and optB86b-vdW put its value against pure W from 5.64 to 5.84 eV, a spread of 3% of r²SCAN's value.", "in r²SCAN": {"guest's nearest atoms' distances, Å": {"C": [2.34, 2.34, 2.35, 2.35, 2.35, 2.35], "W": [2.81, 2.81, 2.91, 2.91, 2.91, 2.91, 2.92, 2.92]}, "guest's Bader charge, e": 0.29, "guest's Bader volume, Å³": 13.1, "guest's moment, μB": 0.0, "relaxation volume, Å³": 2.8, "those distances in the perfect crystal, Å": {"C": [2.2, 2.2, 2.2, 2.2, 2.2, 2.2], "W": [2.84, 2.84]}, "guest's distance from the site, Å": 0.01, "largest move of a host atom, Å": 0.15, "strain energy of the fixed cell, eV": 0.01, "atoms around the guest (x y z from it, Å)": "C 1.56 -0.90 1.49; C 1.56 -0.90 -1.49; C -0.01 1.82 1.49; C -0.01 1.82 -1.49; C -1.58 -0.90 1.49; C -1.58 -0.90 -1.49; W -0.01 0.00 2.81; W -0.01 0.00 -2.81; W 2.91 -0.02 0.00; W 1.47 -2.51 0.00; W 1.43 2.54 0.00; W -1.48 -2.51 0.00; W -1.44 2.54 0.00; W -2.92 -0.02 0.00"}}, "on the C site": {"solution energy, eV": {"against pure C": {"r²SCAN": 10.31, "PBEsol": 10.02, "RPBE": 9.99, "optB86b-vdW": 9.95}, "W-rich": {"r²SCAN": 9.85, "PBEsol": 9.53, "RPBE": 9.58, "optB86b-vdW": 9.46}, "C-rich": {"r²SCAN": 10.31, "PBEsol": 10.02, "RPBE": 9.99, "optB86b-vdW": 9.95}}, "agreement": "r²SCAN, PBEsol, RPBE and optB86b-vdW put its value against pure C from 9.95 to 10.31 eV, a spread of 3% of r²SCAN's value.", "in r²SCAN": {"guest's nearest atoms' distances, Å": {"W": [2.4, 2.4, 2.4, 2.4, 2.4, 2.4], "C": [2.84, 2.84, 2.93, 2.93, 2.93, 2.93, 2.93, 2.93]}, "guest's Bader charge, e": -0.46, "guest's Bader volume, Å³": 13.2, "guest's moment, μB": 0.0, "relaxation volume, Å³": 15.2, "those distances in the perfect crystal, Å": {"W": [2.2, 2.2, 2.2, 2.2, 2.2, 2.2], "C": [2.84, 2.84]}, "guest's distance from the site, Å": 0.0, "largest move of a host atom, Å": 0.2, "strain energy of the fixed cell, eV": 0.22, "atoms around the guest (x y z from it, Å)": "W -1.59 0.92 -1.54; W -1.59 0.92 1.54; W 0.00 -1.84 -1.54; W 0.00 -1.84 1.54; W 1.59 0.92 -1.54; W 1.59 0.92 1.54; C 0.00 0.00 -2.84; C 0.00 0.00 2.84; C -2.93 0.03 0.00; C -1.44 -2.55 0.00; C 1.44 -2.55 0.00; C -1.49 2.52 0.00; C 2.93 0.03 0.00; C 1.49 2.52 0.00"}}, "added, as an interstitial": {"solution energy, eV": {"r²SCAN": 13.86, "PBEsol": 13.23, "RPBE": 13.37, "optB86b-vdW": 13.33}, "agreement": "r²SCAN, PBEsol, RPBE and optB86b-vdW put it from 13.23 to 13.86 eV, a spread of 5% of r²SCAN's value.", "in r²SCAN": {"form": "The guest is on a site of C, 0.19 Å from its centre. An atom of C (2.0 Å from the guest) lies off the sites, 1.55 Å from an atom of C.", "guest's nearest atoms' distances, Å": {"C": [2.02], "W": [2.34, 2.34, 2.42, 2.42, 2.48, 2.48]}, "guest's Bader charge, e": -0.41, "guest's Bader volume, Å³": 12.4, "guest's moment, μB": 0.0, "relaxation volume, Å³": 19.7, "atoms around the guest (x y z from it, Å)": "C 1.72 -1.07 0.00; W -1.58 0.75 1.56; W -1.58 0.75 -1.56; W 1.68 0.72 -1.58; W 1.68 0.72 1.58; W 0.05 -1.93 -1.55; W 0.05 -1.93 1.55; C -1.44 2.35 0.00; C 1.56 2.32 0.00; C 0.07 -0.17 -2.86; C 0.07 -0.17 2.86; C -2.90 -0.15 0.00; C -1.37 -2.69 0.00; C 3.03 -0.23 0.00; C 1.57 -2.64 0.00; W 0.07 3.17 -1.42; W 0.07 3.17 1.42", "strain energy of the fixed cell, eV": 0.37}}}, "compared": {"W-rich": {"lowest of these sites": {"r²SCAN": "W site", "PBEsol": "W site", "RPBE": "W site", "optB86b-vdW": "W site"}, "each route's highest saddle over the guest on its lowest site, eV": {"as an interstitial": {"r²SCAN": 9.86, "PBEsol": 9.37, "RPBE": 9.4, "optB86b-vdW": 9.4}, "by W vacancies": {"r²SCAN": 9.49, "PBEsol": 9.68, "RPBE": 8.94, "optB86b-vdW": 9.4}, "by C vacancies": {"r²SCAN": 9.24, "PBEsol": 8.78, "RPBE": 8.64, "optB86b-vdW": 8.69}}, "lowest of these routes": {"r²SCAN": "by C vacancies", "PBEsol": "by C vacancies", "RPBE": "by C vacancies", "optB86b-vdW": "by C vacancies"}}, "C-rich": {"lowest of these sites": {"r²SCAN": "W site", "PBEsol": "W site", "RPBE": "W site", "optB86b-vdW": "W site"}, "each route's highest saddle over the guest on its lowest site, eV": {"as an interstitial": {"r²SCAN": 10.32, "PBEsol": 9.86, "RPBE": 9.8, "optB86b-vdW": 9.89}, "by W vacancies": {"r²SCAN": 9.03, "PBEsol": 9.19, "RPBE": 8.54, "optB86b-vdW": 8.91}, "by C vacancies": {"r²SCAN": 10.62, "PBEsol": 10.26, "RPBE": 9.86, "optB86b-vdW": 10.16}}, "lowest of these routes": {"r²SCAN": "by W vacancies", "PBEsol": "by W vacancies", "RPBE": "by W vacancies", "optB86b-vdW": "by W vacancies"}}}, "notes_on_the_results": {"doubts": ["The route by C vacancies has doubts, which its own record lists."]}, "run_times": ["r²SCAN relaxation of the perfect supercell, in our DFT code (128 atoms): 47 s on 16 vCPUs (AMD EPYC).", "r²SCAN single points at the full cutoff, on the fine mesh with a search for lower electronic states, and on the coarse mesh, in our DFT code, 8 runs (128 to 129 atoms): 471 to 895 s each on 16 vCPUs (AMD EPYC).", "single points in PBEsol, RPBE, optB86b-vdW, in our DFT code, 4 runs (128 to 129 atoms): 138 to 2,205 s each on 8 vCPUs (AMD EPYC, Intel Xeon).", "relaxations of a reference crystal or molecule in each functional, in our DFT code, 8 runs (1 to 8 atoms): 5 to 17 s each on 8 vCPUs (AMD EPYC, Intel Xeon).", "a search for single sites' forms with the learned potential PET-OMat-S 1.0, which only proposes structures, 2 runs (128 atoms): 74 to 102 s each on 4 vCPUs (AMD EPYC).", "r²SCAN relaxations of one site, in our DFT code, 2 runs (128 atoms): 80 to 85 s each on 8 vCPUs (Intel Xeon).", "a search for forms and paths with the learned potential PET-OMat-S 1.0, which only proposes structures (129 atoms): 3,707 s on 8 vCPUs (AMD EPYC).", "a stretch of the search for the lowest path, which is many r²SCAN relaxations and elastic bands, in our DFT code, 4 runs (129 atoms): 2,579 to 3,993 s each on 16 vCPUs (AMD EPYC, Intel Xeon).", "single points in HSE06, in our DFT code (129 atoms): 1,670 s on 32 vCPUs (Intel Xeon)."]}